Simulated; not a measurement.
{"material": "amorphous SiO₂/largely crystalline HfO₂ with an oxide layer of 50% Ga and 50% Yb", "family": "dipole layers between amorphous silica and largely crystalline hafnia", "design": {"dopant": "Ga", "codopant": "Yb", "share": 50}, "added_cations_1e14_per_cm2": {"Ga": 3.63, "Yb": 3.63}, "method": "Learned potentials made this structure. NEP89 quenched the two films, and PET-MAD relaxed them, and then, with every mass set to 25 u, melted the middle of the stack at 5000 K, held it at 3200 K for 4.5 ps, cooled it to 1400 K in 9 ps and then to 100 K, and relaxed it. r²SCAN in VASP at 420 eV (PAW, Γ point, dipole correction) then relaxed it for up to 12 steps, towards 0.12 eV/Å. Atoms tagged 0 stayed where the potentials put them, and those tagged 2 moved as one body. A threshold shift is the vacuum step of a blank, which is the same stack with a layer of HfO₂, less this stack's. The learned potential is poor for open 4f shells, so it melted Lu in place of Yb, and only the DFT relaxation tells the two apart. There Yb is trivalent, with its 4f electrons held in the core, so their levels are left out of the gap. Our DFT code has no PAW file of Eu, Gd or Yb with 4f in the core, so VASP calculated these cells. The undoped ones are our DFT code's.", "check_against_measurements": "This method missed its check: for six elements, differences between mean shifts were 0.32 V off, where 0.25 was allowed and predicting no change gives 0.44. That supports a large change's direction, and not its size. The other quantities are unchecked. No measured shift was compared for Ga. No measured shift was compared for Yb.", "limits": "There is no silicon channel, gate metal or fixed charge, and the layer was put at the interface by hand. The potentials have no explicit long-range electrostatics. PET-MAD's energies favour large dipoles more than r²SCAN's do, so it probably exaggerates differences between layers. The slab's free faces can set its gap. The melt's height is fixed by an assumed volume for each oxide, which the added thickness mostly repeats.", "note": "This is one small glass. Its step scatters from glass to glass by 0.6 to 1.2 V, depending on the layer, so only the mean of many is a prediction. A state's shares are of its weight inside VASP's PAW spheres, and another division would give other shares.", "zero_of_the_shifts": "The blank only adds HfO₂ to HfO₂, which should shift nothing, yet its vacuum step lies 0.26 ± 0.05 V from that of the stack with no layer, for an unknown cause. So the zero of these shifts is unsure by about that much, and those from the blank were mostly more negative than the measured ones.", "threshold_shift_of_all_cells_V": {"mean": 0.029, "standard_error": 0.077, "cells": 128, "mean_from_the_stack_with_no_layer": 0.294}, "r2SCAN": {"vacuum_step_hafnia_less_silica_eV": -1.381, "slab_gap_eV": 3.95, "highest_filled_state_shares": {"O": 0.9, "Si": 0.01, "Hf": 0.03, "Ga": 0.01, "Yb": 0.06}, "lowest_empty_state_shares": {"O": 0.34, "Si": 0.05, "Hf": 0.3, "Ga": 0.27, "Yb": 0.04}, "threshold_shift_V": -0.178, "largest_force_left_eV_per_angstrom": 0.084, "dopants": {"Ga": {"effective_coordination_number": 4.03, "oxygen_bond_angstrom": 1.873, "share_of_its_oxygens_on_Si": 0.38, "share_of_its_oxygens_on_Hf": 0.69}, "Yb": {"effective_coordination_number": 5.35, "oxygen_bond_angstrom": 2.204, "share_of_its_oxygens_on_Si": 0.33, "share_of_its_oxygens_on_Hf": 0.67}}, "Si_O_Si_bridges": 43, "oxygens_on_one_Si": 10, "O_O_bonds": 0}, "structure_from_the_learned_potentials": {"cell_angstrom": [10.5, 10.5, 29.0], "elements": "O O Si O O O O Si Si O O Si O O O Si O O Si Si Si O O Si O O O Si O O Si Si O O O O O Si Si O O O Si Si O O Si O O Si O O O O O O O O O Si O Si Si O O O O Si Si O O Si O Hf O Hf O Hf Hf O O Hf Hf O O O O Hf O O O O O O O Hf O Hf O Hf O Hf O O Hf O O Hf O O O Hf O Hf O O O O O Hf O O O Hf O O O O Hf Hf O Hf Hf Hf O O O Hf O O O O O Hf Ga O Ga O Ga Yb O Ga O O O Yb O Yb O Yb O O O O", "tags": "01110100010100111001001000001100110001001010111011101010000110101111011111221112112122221122211211111212211122222222111112111212122112122221122211111111111111111111", "positions_angstrom": [[2.293, 9.936, 7.332], [8.499, 9.268, 9.845], [4.611, 6.361, 12.469], [3.069, 4.378, 11.209], [10.026, 10.475, 7.538], [10.23, 9.054, 11.801], [7.614, 9.796, 6.229], [3.198, 8.731, 6.738], [0.568, 2.601, 8.806], [3.557, 8.046, 15.082], [9.346, 1.275, 5.441], [2.398, 7.503, 14.077], [1.461, 1.271, 8.813], [9.196, 4.045, 5.572], [5.821, 2.548, 11.61], [6.335, 6.491, 9.981], [5.737, 7.209, 13.239], [6.15, 9.936, 8.384], [1.002, 10.329, 8.232], [7.073, 2.556, 12.652], [3.392, 6.002, 7.614], [3.493, 7.612, 7.891], [8.378, 1.952, 11.938], [0.441, 7.893, 5.938], [5.853, 1.203, 6.423], [0.282, 7.858, 7.579], [1.754, 5.787, 7.681], [6.083, 5.442, 6.88], [6.281, 8.081, 10.163], [6.064, 0.197, 10.691], [0.398, 6.431, 8.39], [9.341, 2.633, 6.361], [7.642, 5.904, 10.822], [3.882, 2.286, 9.974], [2.081, 8.043, 5.666], [0.166, 2.857, 7.264], [4.703, 9.292, 6.256], [3.168, 3.744, 9.728], [6.062, 10.117, 6.768], [10.09, 9.16, 5.357], [4.52, 4.266, 18.176], [6.029, 2.026, 8.884], [3.011, 4.04, 12.774], [9.2, 10.286, 6.132], [0.747, 9.466, 9.556], [1.6, 3.718, 9.321], [10.43, 9.41, 13.384], [9.614, 5.577, 7.794], [0.835, 0.09, 14.137], [5.406, 1.69, 10.303], [0.482, 2.034, 12.138], [6.267, 6.156, 8.323], [4.317, 4.94, 13.316], [4.55, 5.86, 6.413], [1.01, 8.218, 13.727], [10.116, 6.56, 5.426], [7.469, 5.895, 6.107], [5.995, 3.833, 6.884], [8.076, 2.392, 7.341], [6.851, 9.534, 9.789], [3.133, 7.071, 12.667], [9.087, 5.544, 6.218], [9.749, 2.649, 11.386], [3.85, 4.76, 8.584], [9.784, 2.504, 9.771], [9.252, 7.199, 16.569], [5.065, 6.042, 10.931], [10.032, 8.681, 10.257], [6.465, 2.39, 7.366], [6.726, 1.884, 14.077], [10.426, 7.054, 9.874], [8.323, 5.192, 12.132], [6.52, 4.827, 19.775], [7.908, 0.674, 19.418], [4.662, 0.476, 21.634], [8.154, 1.737, 23.213], [4.945, 7.224, 18.379], [1.268, 5.678, 19.44], [3.128, 2.784, 17.419], [6.4, 2.888, 23.642], [0.221, 1.808, 18.483], [6.292, 8.54, 17.592], [9.9, 4.323, 22.11], [9.756, 10.019, 19.834], [4.662, 5.725, 21.628], [9.907, 0.447, 23.587], [1.151, 0.481, 21.629], [4.656, 6.985, 23.21], [6.262, 9.479, 15.633], [8.36, 4.812, 17.749], [9.91, 8.138, 23.64], [8.158, 8.453, 21.827], [4.659, 8.452, 21.821], [6.417, 9.868, 20.003], [9.967, 4.564, 19.976], [4.655, 1.738, 23.213], [6.142, 1.885, 19.392], [4.45, 5.703, 19.564], [6.655, 4.207, 16.017], [6.414, 3.474, 17.952], [4.674, 9.782, 17.944], [1.152, 1.738, 23.212], [9.775, 9.806, 16.373], [1.151, 3.205, 21.82], [1.153, 6.988, 23.207], [2.972, 1.621, 19.081], [2.826, 6.968, 19.933], [9.867, 3.15, 17.253], [6.411, 0.447, 23.584], [4.654, 3.199, 21.818], [2.904, 5.696, 23.572], [9.907, 9.575, 22.113], [8.15, 5.731, 21.63], [2.903, 4.318, 22.108], [8.152, 3.204, 21.822], [1.146, 5.728, 21.627], [1.596, 6.256, 14.852], [5.009, 2.234, 16.818], [1.977, 6.593, 17.643], [9.57, 8.586, 17.982], [2.935, 9.776, 20.032], [2.904, 8.135, 23.638], [2.824, 4.448, 20.038], [4.65, 0.493, 19.518], [7.749, 7.597, 18.732], [6.405, 5.696, 23.586], [6.463, 7.02, 16.093], [6.404, 8.137, 23.643], [8.11, 5.777, 15.892], [6.41, 9.571, 22.116], [8.162, 0.48, 21.631], [1.192, 0.443, 19.47], [8.438, 5.876, 19.528], [6.403, 4.322, 22.112], [8.15, 2.223, 17.979], [9.902, 2.889, 23.64], [2.904, 0.446, 23.58], [8.156, 6.985, 23.214], [2.903, 2.887, 23.638], [1.196, 9.583, 17.959], [7.824, 9.978, 17.802], [1.156, 8.455, 21.816], [9.901, 5.697, 23.582], [2.907, 9.571, 22.113], [0.706, 0.334, 16.164], [1.239, 4.132, 17.64], [5.452, 8.03, 14.828], [3.226, 4.09, 15.796], [0.132, 5.385, 13.999], [8.033, 0.203, 15.366], [1.47, 4.301, 13.299], [2.052, 5.345, 16.378], [9.573, 4.272, 11.659], [8.928, 9.582, 13.907], [9.845, 4.595, 15.491], [3.015, 8.346, 18.331], [10.205, 7.059, 19.287], [1.285, 2.141, 14.05], [8.996, 6.078, 13.376], [5.104, 3.239, 14.9], [3.346, 2.592, 13.409], [7.263, 4.193, 12.896], [2.14, 1.486, 16.187], [10.004, 1.903, 15.704]]}, "structure_after_r2SCAN": {"cell_angstrom": [10.5, 10.5, 29.0], "elements": "O O Si O O O O Si Si O O Si O O O Si O O Si Si Si O O Si O O O Si O O Si Si O O O O O Si Si O O O Si Si O O Si O O Si O O O O O O O O O Si O Si Si O O O O Si Si O O Si O Hf O Hf O Hf Hf O O Hf Hf O O O O Hf O O O O O O O Hf O Hf O Hf O Hf O O Hf O O Hf O O O Hf O Hf O O O O O Hf O O O Hf O O O O Hf Hf O Hf Hf Hf O O O Hf O O O O O Hf Ga O Ga O Ga Yb O Ga O O O Yb O Yb O Yb O O O O", "tags": "01110100010100111001001000001100110001001010111011101010000110101111011111221112112122221122211211111212211122222222111112111212122112122221122211111111111111111111", "positions_angstrom": [[2.293, 9.936, 7.332], [8.493, 9.269, 9.806], [4.478, 6.402, 12.364], [3.056, 4.388, 11.145], [10.026, 10.475, 7.538], [10.221, 9.02, 11.751], [7.614, 9.796, 6.229], [3.198, 8.731, 6.738], [0.568, 2.601, 8.806], [3.43, 8.035, 14.998], [9.346, 1.275, 5.441], [2.271, 7.498, 13.982], [1.461, 1.271, 8.813], [9.196, 4.045, 5.572], [5.733, 2.521, 11.586], [6.286, 6.488, 9.964], [5.625, 7.255, 13.09], [6.15, 9.936, 8.384], [1.002, 10.329, 8.232], [7.009, 2.502, 12.59], [3.392, 6.002, 7.614], [3.493, 7.612, 7.891], [8.288, 1.938, 11.816], [0.441, 7.893, 5.938], [5.853, 1.203, 6.423], [0.282, 7.858, 7.579], [1.754, 5.787, 7.681], [6.083, 5.442, 6.88], [6.287, 8.074, 10.16], [6.017, 0.179, 10.674], [0.398, 6.431, 8.39], [9.341, 2.633, 6.361], [7.556, 5.839, 10.803], [3.842, 2.255, 9.912], [2.081, 8.043, 5.666], [0.166, 2.857, 7.264], [4.703, 9.292, 6.256], [3.153, 3.728, 9.685], [6.062, 10.117, 6.768], [10.09, 9.16, 5.357], [4.44, 4.261, 17.931], [6.029, 2.026, 8.884], [2.953, 4.037, 12.697], [9.2, 10.286, 6.132], [0.751, 9.447, 9.538], [1.586, 3.728, 9.295], [10.349, 9.414, 13.32], [9.614, 5.577, 7.794], [0.825, 0.052, 14.029], [5.354, 1.661, 10.272], [0.398, 1.968, 12.101], [6.267, 6.156, 8.323], [4.204, 5.0, 13.25], [4.55, 5.86, 6.413], [0.841, 8.175, 13.748], [10.116, 6.56, 5.426], [7.469, 5.895, 6.107], [5.995, 3.833, 6.884], [8.076, 2.392, 7.341], [6.843, 9.527, 9.788], [3.008, 7.132, 12.55], [9.087, 5.544, 6.218], [9.691, 2.629, 11.353], [3.85, 4.76, 8.584], [9.762, 2.542, 9.738], [9.1, 7.155, 16.372], [4.965, 6.069, 10.84], [10.018, 8.668, 10.217], [6.465, 2.39, 7.366], [6.686, 1.814, 14.008], [10.419, 7.04, 9.864], [8.214, 5.15, 12.12], [6.424, 4.778, 19.544], [7.824, 0.637, 19.174], [4.571, 0.441, 21.366], [8.063, 1.703, 22.944], [4.858, 7.198, 18.166], [1.171, 5.642, 19.2], [3.045, 2.765, 17.282], [6.309, 2.854, 23.373], [0.1, 1.78, 18.328], [6.202, 8.509, 17.415], [9.809, 4.288, 21.842], [9.679, 9.959, 19.595], [4.57, 5.691, 21.36], [9.816, 0.412, 23.319], [1.06, 0.446, 21.361], [4.565, 6.95, 22.942], [6.188, 9.455, 15.487], [8.249, 4.76, 17.542], [9.818, 8.104, 23.372], [8.066, 8.419, 21.558], [4.568, 8.418, 21.553], [6.325, 9.827, 19.745], [9.874, 4.521, 19.724], [4.564, 1.703, 22.945], [6.071, 1.838, 19.17], [4.355, 5.678, 19.322], [6.546, 4.187, 15.835], [6.333, 3.443, 17.762], [4.586, 9.75, 17.713], [1.06, 1.704, 22.943], [9.694, 9.762, 16.199], [1.06, 3.17, 21.552], [1.062, 6.954, 22.938], [2.884, 1.583, 18.896], [2.731, 6.922, 19.679], [9.773, 3.134, 17.079], [6.32, 0.413, 23.316], [4.563, 3.165, 21.55], [2.812, 5.661, 23.304], [9.816, 9.54, 21.845], [8.059, 5.696, 21.361], [2.811, 4.284, 21.839], [8.06, 3.169, 21.554], [1.054, 5.694, 21.358], [1.548, 6.167, 14.665], [4.92, 2.199, 16.667], [1.838, 6.572, 17.411], [9.46, 8.529, 17.763], [2.854, 9.731, 19.78], [2.813, 8.101, 23.37], [2.733, 4.406, 19.774], [4.566, 0.457, 19.273], [7.661, 7.57, 18.54], [6.314, 5.661, 23.318], [6.353, 6.977, 15.915], [6.313, 8.103, 23.375], [7.984, 5.738, 15.666], [6.319, 9.536, 21.847], [8.071, 0.446, 21.363], [1.112, 0.412, 19.242], [8.351, 5.844, 19.28], [6.312, 4.288, 21.844], [8.046, 2.158, 17.71], [9.811, 2.855, 23.372], [2.813, 0.412, 23.312], [8.065, 6.951, 22.946], [2.812, 2.852, 23.37], [1.152, 9.593, 17.709], [7.739, 9.942, 17.584], [1.065, 8.42, 21.548], [9.81, 5.662, 23.314], [2.816, 9.536, 21.845], [0.67, 0.266, 16.04], [1.168, 4.072, 17.463], [5.33, 8.034, 14.696], [3.113, 3.983, 15.592], [0.044, 5.309, 13.876], [7.942, 0.214, 15.277], [1.393, 4.223, 13.172], [1.993, 5.274, 16.199], [9.506, 4.246, 11.707], [8.836, 9.683, 13.754], [9.754, 4.542, 15.369], [2.934, 8.306, 18.069], [10.108, 7.005, 19.049], [1.299, 2.093, 13.983], [8.843, 6.04, 13.378], [5.019, 3.179, 14.76], [3.33, 2.578, 13.274], [7.169, 4.134, 12.871], [2.11, 1.44, 16.062], [9.995, 1.878, 15.562]]}, "run_times": ["melt and quench of 2 cells with the learned potential PET-MAD, 64 runs (164 atoms): 2,583 to 5,877 s each on 4 vCPUs (AMD EPYC, Intel Xeon).", "r²SCAN relaxation in VASP, 128 runs (164 atoms): 961 to 6,635 s each on 16 vCPUs (AMD EPYC, Intel Xeon).", "HSE06 single point in VASP, 4 runs (164 atoms): 1,147 to 1,885 s each on 16 vCPUs (AMD EPYC, Intel Xeon)."]}